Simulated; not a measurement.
{"formula": "Sr2Ag3Ga5", "space_group": "P-4m2", "property": "electric field gradients and quadrupole couplings", "method": {"name": "r²SCAN", "program": "dft", "known_error": "In our tests on 74 crystals, 83 quadrupole couplings of various elements lay typically 10% from the measured ones, and within 25% four times in five, though small ones can be far off."}, "notes": ["The gradients are for atoms at rest. Vzz is the tensor's principal value of largest size. A coupling is the size of eQVzz/h, for the isotope's tabulated quadrupole moment Q (Stone, IAEA, INDC(NDS)-0833, 2021). A site's number counts its element's sites in the structure's order."], "caution": "Some of these results are doubtful; see the notes after them.", "values": {"sites": {"Sr": {"Vzz_1e21_V_per_m2": -2.11, "asymmetry": 0.99, "isotope": "87Sr", "quadrupole_coupling_size_MHz": 15.5, "highest_NQR_line_MHz": 2.37}, "Ag1": {"Vzz_1e21_V_per_m2": 5.98, "asymmetry": 0.0}, "Ag2": {"Vzz_1e21_V_per_m2": 6.81, "asymmetry": 0.93}, "Ga1": {"Vzz_1e21_V_per_m2": -4.09, "asymmetry": 0.0, "Vzz_axis": "along c", "isotope": "69Ga", "quadrupole_coupling_size_MHz": 16.9, "highest_NQR_line_MHz": 8.45}, "Ga2": {"Vzz_1e21_V_per_m2": -5.2, "asymmetry": 0.0, "Vzz_axis": "along c", "isotope": "69Ga", "quadrupole_coupling_size_MHz": 21.5, "highest_NQR_line_MHz": 10.8}, "Ga3": {"Vzz_1e21_V_per_m2": -5.05, "asymmetry": 0.0, "Vzz_axis": "along c", "isotope": "69Ga", "quadrupole_coupling_size_MHz": 20.9, "highest_NQR_line_MHz": 10.4}, "Ga4": {"Vzz_1e21_V_per_m2": -1.37, "asymmetry": 0.27, "Vzz_axis": "along c (towards a neighbouring Ag)", "isotope": "69Ga", "quadrupole_coupling_size_MHz": 5.67, "highest_NQR_line_MHz": 2.87}}}, "structure": {"cell": {"a": 4.422, "c": 11.167}, "sites": [["Sr", "2g", 0, 0.5, 0.2573], ["Ag", "1a", 0, 0, 0], ["Ag", "2g", 0, 0.5, 0.8587], ["Ga", "1b", 0.5, 0.5, 0], ["Ga", "1c", 0.5, 0.5, 0.5], ["Ga", "1d", 0, 0, 0.5], ["Ga", "2g", 0, 0.5, 0.6282]], "relaxed_in": "r²SCAN", "starting_structure": "a calculated one from the Alexandria database"}, "ground_state": {"method": "r²SCAN", "program": "dft", "energy_above_hull_meV_per_atom": 50, "magnetic_order": "none"}, "notes_on_the_results": {"notes": ["By Löwdin's projections, Ga1's p orbital along the axis of Vzz holds 0.89 electrons, and the two across it 0.82 each on average; Ga2's p orbital along the axis of Vzz holds 0.77 electrons, and the two across it 0.61 each on average; Ga3's p orbital along the axis of Vzz holds 0.77 electrons, and the two across it 0.61 each on average. These counts move charge from anions to cations, so they compare only between sites with like neighbours, and to about 0.03 electron. In our tests an imbalance of under 0.2 electron followed the gradient poorly.", "At Sr, Ag1 and Ag2, a coarser mesh of k-points may change the gradient by up to a quarter, or by 0.04 × 10²¹ V/m² where it is small.", "Where the asymmetry is near 1, Vzz's sign and axis say little.", "The remaining notes are on the crystal's structure and ground state.", "Another structure of this formula, one from Alexandria in space group Ibam, lies 24 meV per atom below the crystal."]}, "run_times": {"this_property": ["r²SCAN single point with electric field gradients (10 atoms, 1,690 k-points): 12 s on 16 vCPUs (AMD EPYC).", "r²SCAN single point with electric field gradients (10 atoms, 800 k-points): 36 s on 4 vCPUs (AMD EPYC).", "r²SCAN single point (10 atoms, 384 k-points): 26 s on 4 vCPUs (AMD EPYC).", "Together these used 7.3 vCPU-minutes."]}}